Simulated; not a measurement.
{"material": "amorphous Nb₀.₆Hf₀.₄O₂.₃ on Si", "family": "amorphous insulators on silicon, germanium and other cubic channels", "design": {"channel": "Si", "host": "Nb", "guest": "Hf", "share": 0.4, "nitrogen": 0}, "what": "one cell of amorphous Nb₀.₆Hf₀.₄O₂.₃", "formula": "Hf12Nb18O69", "method": "Quenched from the melt with the learned potential PET-MAD, which also gave the vibrations, and relaxed with its cell in r²SCAN (our DFT code). The gap with vibrations is from one snapshot, so its difference from the gap at rest is noisy. A gap is at Γ. It passes over one filled level for every 20 anions, and up to as many empty ones that are spread over fewer than ten atoms. The number of empty levels that are passed over is 1 in r²SCAN, 1 in HSE06, and in dielectric-dependent PBE0 1 at rest and 2 in the snapshot. So those four gaps may not all end on the same level. With 1 empty level passed over in each, and the same filled ones, the gaps would be 3.66, 4.71, 5.28 and 5.10 eV. Our DFT code is version 0.2.0, and VASP is version 6.6.1, in our patched build r10. PET-MAD gives forces in two ways, as the gradient of its energy and by a quicker direct prediction, which needn't agree with it. This cell was quenched with the gradient, and the glasses in the method's own check against measurements with the direct forces. The optical permittivity is from r²SCAN in VASP.", "check_against_measurements": {"summary": "This method failed its check, against internal photoemission from one group on 12 channels and photoemission from seven groups on silicon. Between channels, a change in the insulator's conduction edge over the channel's valence edge was 0.68 eV off (root mean square), where 0.5 was allowed and predicting no change gives 0.70. A change of insulator was 0.69 eV off for electrons, against 0.64, and 0.87 for holes, against 0.92. Without silica, both were about twice as far off as predicting no change. Against internal photoemission, the conduction edges of insulators other than silica lay 0.5 eV too low on silicon, on average, and 0.5 eV too high on germanium. Barriers for holes were 0.7 eV too high on average, and Al₂O₃'s and HfO₂'s on silicon 0.9 to 2.3 eV too high. Nine of the alloy channels weren't compared, SiGe among them. The channel's gap, which the barrier for electrons subtracts, is unchecked, as are the density, the permittivity and the bonds.", "properties": {}}, "caveats": ["By our own rule, a cell is partly crystallised if its cations' strongest Bragg peak is over half a perfect crystal's. Glassy ones have 0.15 to 0.4 of it, and some lie between.", "The hybrid's gaps of these glasses can miss those of real films by about 2 eV either way. Silica's is 9.9 eV against a measured 8.9 (Afanas'ev and Stesmans, 2000)."], "quench_ps": 13.8, "partly_crystallised": false, "density_g_cm3": 5.734, "optical_permittivity_zz": 4.373, "gap_ev": {"r2scan": 3.663, "hse06": 4.709, "dielectric_dependent_pbe0": 5.28, "dielectric_dependent_pbe0_with_vibrations": 5.148}, "cations": {"Hf": {"anions_around": 5.917, "median_bond_angstrom": 2.068}, "Nb": {"anions_around": 5.944, "median_bond_angstrom": 1.985}}, "largest_force_left_ev_angstrom": 0.037, "structure_from_learned_potential": {"lattice_angstrom": [[11.395, 0.0, 0.0], [0.0, 11.395, 0.0], [0.0, 0.0, 11.395]], "sites_fractional": [["O", 0.6779, 0.4235, 0.5398], ["Hf", 0.5174, 0.8314, 0.9275], ["Nb", 0.3926, 0.5484, 0.6032], ["Hf", 0.8828, 0.2061, 0.2713], ["O", 0.7744, 0.877, 0.3324], ["O", 0.3949, 0.0664, 0.165], ["O", 0.878, 0.8726, 0.0834], ["Hf", 0.0425, 0.9114, 0.1659], ["Hf", 0.6604, 0.5451, 0.4174], ["O", 0.8926, 0.4783, 0.9867], ["O", 0.2148, 0.1423, 0.5782], ["O", 0.4737, 0.5004, 0.446], ["Nb", 0.1029, 0.2531, 0.4914], ["Nb", 0.3374, 0.9521, 0.3023], ["O", 0.4344, 0.0472, 0.599], ["O", 0.6398, 0.3991, 0.8408], ["O", 0.8233, 0.8804, 0.6907], ["O", 0.7485, 0.0783, 0.021], ["Nb", 0.338, 0.4412, 0.3441], ["O", 0.7762, 0.637, 0.1248], ["Nb", 0.7556, 0.9949, 0.1439], ["Hf", 0.9171, 0.0012, 0.6003], ["O", 0.7006, 0.4579, 0.2803], ["O", 0.5315, 0.6739, 0.0378], ["O", 0.4331, 0.3022, 0.6121], ["O", 0.8886, 0.6947, 0.9151], ["O", 0.832, 0.3031, 0.1414], ["O", 0.229, 0.0326, 0.8492], ["O", 0.0009, 0.1615, 0.6024], ["Nb", 0.7743, 0.4575, 0.126], ["O", 0.5381, 0.9817, 0.3252], ["O", 0.2598, 0.3089, 0.4418], ["Nb", 0.484, 0.6916, 0.1983], ["O", 0.838, 0.2736, 0.4194], ["O", 0.1257, 0.9051, 0.0213], ["O", 0.2533, 0.5652, 0.6928], ["O", 0.3462, 0.8759, 0.4429], ["Nb", 0.2629, 0.3458, 0.9092], ["O", 0.4877, 0.0029, 0.9545], ["O", 0.6489, 0.8653, 0.0986], ["O", 0.515, 0.88, 0.7557], ["O", 0.6372, 0.4641, 0.0471], ["Nb", 0.9417, 0.743, 0.4216], ["O", 0.9274, 0.0452, 0.2026], ["O", 0.4785, 0.476, 0.7259], ["O", 0.5861, 0.685, 0.3205], ["Hf", 0.7009, 0.2533, 0.5188], ["O", 0.2621, 0.5336, 0.4821], ["O", 0.7621, 0.0626, 0.5161], ["Hf", 0.5375, 0.528, 0.9077], ["O", 0.712, 0.115, 0.2664], ["O", 0.8064, 0.6566, 0.4364], ["Nb", 0.3725, 0.1756, 0.5275], ["O", 0.0495, 0.2135, 0.3453], ["O", 0.388, 0.5686, 0.2306], ["O", 0.4496, 0.2335, 0.8619], ["O", 0.0203, 0.1737, 0.8617], ["O", 0.34, 0.8002, 0.9314], ["O", 0.0053, 0.7581, 0.2601], ["Nb", 0.0661, 0.5754, 0.2345], ["O", 0.9637, 0.9029, 0.4675], ["O", 0.0581, 0.6129, 0.4083], ["O", 0.938, 0.49, 0.2286], ["O", 0.179, 0.9524, 0.2706], ["O", 0.7868, 0.6592, 0.699], ["Nb", 0.1174, 0.1206, 0.7604], ["Nb", 0.7777, 0.7598, 0.0214], ["Nb", 0.2048, 0.8627, 0.8687], ["O", 0.2818, 0.2298, 0.0217], ["O", 0.0794, 0.6262, 0.0747], ["Hf", 0.6658, 0.7785, 0.7076], ["O", 0.5609, 0.674, 0.8195], ["O", 0.3787, 0.4609, 0.9347], ["Hf", 0.11, 0.5587, 0.5893], ["O", 0.0911, 0.7442, 0.8454], ["Hf", 0.9349, 0.7422, 0.7416], ["O", 0.619, 0.8524, 0.5419], ["Hf", 0.5158, 0.1639, 0.2691], ["O", 0.389, 0.824, 0.2003], ["O", 0.0566, 0.3985, 0.5472], ["Nb", 0.6696, 0.9528, 0.4224], ["O", 0.7, 0.8256, 0.8841], ["O", 0.5568, 0.2028, 0.4391], ["O", 0.2205, 0.2751, 0.7703], ["O", 0.4248, 0.3241, 0.2769], ["O", 0.361, 0.1116, 0.3695], ["O", 0.6596, 0.2119, 0.6862], ["Nb", 0.5451, 0.3071, 0.7495], ["O", 0.4569, 0.6947, 0.5983], ["O", 0.039, 0.9647, 0.7225], ["O", 0.011, 0.7134, 0.5836], ["Nb", 0.0165, 0.5579, 0.9273], ["Nb", 0.4328, 0.1401, 0.015], ["Hf", 0.405, 0.8705, 0.6176], ["O", 0.5483, 0.2134, 0.098], ["O", 0.2644, 0.849, 0.7055], ["O", 0.1289, 0.434, 0.942], ["O", 0.011, 0.5586, 0.756], ["O", 0.1892, 0.4678, 0.259]]}, "structure_after_r2scan": {"lattice_angstrom": [[10.977, -0.194, -0.121], [-0.194, 11.533, 0.216], [-0.121, 0.216, 11.259]], "sites_fractional": [["O", 0.702, 0.4086, 0.5535], ["Hf", 0.4668, 0.8184, 0.9168], ["Nb", 0.3972, 0.5715, 0.6381], ["Hf", 0.9016, 0.1967, 0.2642], ["O", 0.7772, 0.8996, 0.3455], ["O", 0.4045, 0.0778, 0.1598], ["O", 0.8495, 0.8722, 0.0657], ["Hf", 0.0292, 0.9134, 0.137], ["Hf", 0.6737, 0.5558, 0.4594], ["O", 0.8962, 0.4828, 0.0106], ["O", 0.2075, 0.1539, 0.576], ["O", 0.4883, 0.5178, 0.4822], ["Nb", 0.0833, 0.2542, 0.4885], ["Nb", 0.3429, 0.9544, 0.2732], ["O", 0.4047, 0.0532, 0.5978], ["O", 0.6656, 0.4285, 0.8368], ["O", 0.8111, 0.8455, 0.6851], ["O", 0.6672, 0.0593, 0.0482], ["Nb", 0.3585, 0.4541, 0.3717], ["O", 0.7747, 0.6388, 0.134], ["Nb", 0.7359, 0.9773, 0.1635], ["Hf", 0.9188, 0.9803, 0.6197], ["O", 0.7056, 0.4708, 0.3093], ["O", 0.5434, 0.6707, 0.0271], ["O", 0.4905, 0.2792, 0.5989], ["O", 0.8288, 0.6674, 0.8973], ["O", 0.8385, 0.3137, 0.1591], ["O", 0.2475, 0.026, 0.8104], ["O", 0.9983, 0.1548, 0.6163], ["Nb", 0.7705, 0.4645, 0.1555], ["O", 0.5522, 0.9843, 0.2945], ["O", 0.2591, 0.3189, 0.4521], ["Nb", 0.5149, 0.6995, 0.2079], ["O", 0.8866, 0.2612, 0.4291], ["O", 0.1021, 0.9154, 0.9864], ["O", 0.2467, 0.5813, 0.7126], ["O", 0.3344, 0.8863, 0.4236], ["Nb", 0.2459, 0.3285, 0.8997], ["O", 0.461, 0.977, 0.9687], ["O", 0.6365, 0.8351, 0.1338], ["O", 0.4744, 0.8794, 0.7495], ["O", 0.6342, 0.4618, 0.0621], ["Nb", 0.9597, 0.7582, 0.4185], ["O", 0.921, 0.0446, 0.1769], ["O", 0.472, 0.4529, 0.7267], ["O", 0.5958, 0.6964, 0.3479], ["Hf", 0.7357, 0.2441, 0.5242], ["O", 0.2747, 0.5344, 0.5069], ["O", 0.7833, 0.0623, 0.5333], ["Hf", 0.532, 0.5166, 0.9128], ["O", 0.7308, 0.1166, 0.2754], ["O", 0.8248, 0.6658, 0.4224], ["Nb", 0.3771, 0.1888, 0.5141], ["O", 0.076, 0.2039, 0.3333], ["O", 0.4287, 0.5606, 0.2438], ["O", 0.5233, 0.2152, 0.8523], ["O", 0.0978, 0.2085, 0.8821], ["O", 0.2884, 0.7817, 0.9083], ["O", 0.0098, 0.7687, 0.2501], ["Nb", 0.083, 0.5929, 0.2384], ["O", 0.9873, 0.9075, 0.483], ["O", 0.0895, 0.6426, 0.4119], ["O", 0.9503, 0.5049, 0.2462], ["O", 0.1813, 0.9579, 0.2287], ["O", 0.7089, 0.641, 0.6353], ["Nb", 0.1402, 0.1301, 0.7515], ["Nb", 0.7428, 0.7484, 0.0143], ["Nb", 0.1562, 0.8565, 0.837], ["O", 0.3196, 0.2065, 0.988], ["O", 0.0839, 0.6359, 0.0718], ["Hf", 0.6178, 0.7832, 0.6949], ["O", 0.5039, 0.6571, 0.7989], ["O", 0.3765, 0.4354, 0.9418], ["Hf", 0.1084, 0.5592, 0.5917], ["O", 0.038, 0.7337, 0.8339], ["Hf", 0.8752, 0.6769, 0.7206], ["O", 0.5952, 0.8918, 0.5462], ["Hf", 0.522, 0.1749, 0.2687], ["O", 0.3928, 0.8106, 0.1996], ["O", 0.0542, 0.4031, 0.5424], ["Nb", 0.6662, 0.982, 0.4269], ["O", 0.6562, 0.8181, 0.8757], ["O", 0.5947, 0.1567, 0.4437], ["O", 0.2589, 0.2898, 0.7464], ["O", 0.4528, 0.3268, 0.3335], ["O", 0.3674, 0.1101, 0.3655], ["O", 0.7245, 0.2234, 0.6983], ["Nb", 0.5967, 0.3161, 0.7402], ["O", 0.4516, 0.7233, 0.5895], ["O", 0.0299, 0.9825, 0.761], ["O", 0.9952, 0.6994, 0.588], ["Nb", 0.0136, 0.5579, 0.9309], ["Nb", 0.4742, 0.1361, 0.0014], ["Hf", 0.365, 0.8837, 0.6013], ["O", 0.555, 0.2384, 0.1068], ["O", 0.2097, 0.8432, 0.6719], ["O", 0.1277, 0.4429, 0.9347], ["O", 0.9825, 0.5361, 0.7507], ["O", 0.2094, 0.491, 0.276]]}, "run_times": ["r²SCAN and HSE06 on the channel's crystal in our DFT code (8 atoms): 26 s on 16 vCPUs (Intel Xeon).", "melt and quench of the insulator on the channel with PET-MAD, 10 runs (213 atoms): 526 to 1,252 s each on 16 vCPUs (AMD EPYC, Intel Xeon).", "r²SCAN relaxation of the stack in our DFT code, 10 runs (213 atoms): 160 to 534 s each on 16 vCPUs (AMD EPYC, Intel Xeon).", "melt, quench and vibrations of the glass with PET-MAD, on its energy's gradient, 6 runs (99 atoms): 2,327 to 3,731 s each on 4 vCPUs (AMD EPYC, Intel Xeon).", "r²SCAN relaxation of the glass in our DFT code, 6 runs (99 atoms): 388 to 841 s each on 16 vCPUs (AMD EPYC, Intel Xeon).", "levels of the glass in our DFT code, once with HSE06 and twice with dielectric-dependent PBE0, 6 runs (99 atoms): 376 to 937 s each on 16 vCPUs (AMD EPYC, Intel Xeon)."]}